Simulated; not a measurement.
{"title": "SiCl₂(g) + Cl* → SiCl₃*, at a surface Ge atom next to Ge on Cl-covered Si(001)-2×1", "sort": "insertion in a surface bond", "process": "epitaxy on Si from the vapour, or its doping, pretreatment or contamination", "equation": "SiCl₂(g) + Cl* → SiCl₃*", "surface": "Cl-covered Si(001)-2×1: rows of dimers, eight to a cell. Each dangling bond bears Cl. The site is the two atoms of one dimer (Ge and Ge), which each bear Cl. The step takes place at the first of those two atoms. In the equation, * marks a group on the surface.", "molecules": ["dichlorosilylene"], "series": [{"series": "insertion in a surface bond, as the site's atoms change (reaction: SiCl₂(g) + Cl* → SiCl₃*; crystal: Si; face: (001)-2×1; cover of the other sites: Cl)", "what_changes": "the site's atoms", "here": "at a surface Ge atom next to Ge"}, {"series": "insertion in a surface bond, as the reaction changes (crystal: Si; face: (001)-2×1; cover of the other sites: Cl; at a surface Ge atom next to Ge)", "what_changes": "the reaction", "here": "SiCl₂(g) + Cl* → SiCl₃*"}], "method": {"slab": "The slab has 7 atomic layers, and was built at the bulk's r²SCAN+rVV10 lattice constants. Its lowest two layers are held, as is the underside's ending of H. The top's reconstruction and cover were chosen, and weren't tested against others. For this record DFT relaxed all but the 64 held atoms of the slab's 160 (Ge₂Si₁₁₀H₃₂Cl₁₆), in a periodic cell of 15.37 by 15.37 Å at 90° (2.36 nm²) that is 27.5 Å high.", "dft": "Plane-wave PAW DFT in our DFT code, with a cutoff of 510 eV (around which the plane waves fade out), the single k-point (0.25, 0.25), Gaussian smearing of 0.02 eV and a dipole correction. Each gas is one molecule in a box, at the same cutoff. Structures were converged on r²SCAN+rVV10's own forces, to 0.03 eV/Å unless a doubt says otherwise, by our optimiser, in which a learned potential only chooses the next point. Each energy is then a single point with a search for lower electronic states, magnetic ones included. The values in HSE06-D3(BJ), rev-vdW-DF2, RPBE and ωB97M-V are such single points on r²SCAN+rVV10's structures, and not those methods' own minima or saddles. RPBE has no dispersion term, so can put a state that dispersion binds, as it does a large adsorbed molecule, far too high.", "search": "Paths were searched with the potential PET-MAD (PET-MAD-S 1.6, learned from r²SCAN without spin), with D3(BJ) added. From 1 choice of reacting atoms it relaxed 96 poses with the bonds half made, tried to climb from 2 of them to saddles, and drove the bonds from 10 other starts, and found 10 paths, repeats included. One of the lowest paths was then tried in DFT. Each saddle has a negative curvature in DFT, and was followed down on both sides. A lower path, or another reaction altogether, may exist. Any barrier between the gas and the path's start wasn't searched for in DFT.", "clusters": "A value “on a cluster” is the slab's in ωB97M-V, plus the named method's less ωB97M-V's on H9Cl3Ge2Si3, which is cut from each structure around the reacting atoms, with H on its 9 cut bonds. A gas is its own cluster. Those runs are our DFT code's, all-electron and scalar-relativistic, with the functionals in x2c-TZVPPall with added diffuse functions, and with no counterpoise correction. CCSD(T) is on restricted Hartree–Fock orbitals, with a frozen core and frozen natural orbitals, in x2c-TZVPPall, and MP2 adds the step to x2c-QZVPPall with diffuse functions, without extrapolating. Whatever the cluster leaves out, such as most of a molecule's binding by dispersion, stays the hybrid's. As a test of the cut, the change from r²SCAN+rVV10 to ωB97M-V in the barrier differs by 0.03 eV between cluster and slab, or 16% of that value.", "zero_point_terms": "They are harmonic, from the vibrations of 8 atoms at and around the reacting bonds, with all the others held. Each is for r²SCAN+rVV10's own states, and needn't suit a method whose value is between others.", "warnings": "The optimiser's points go through the program's interface for dynamics, which can warn of a trajectory's energy whenever the search jumps to an unrelated structure. A real change of electronic state at a given structure shows against its single point, and is then listed as a doubt."}, "known_errors": ["This sort of step hasn't been checked against measurements. Where 17 of our saddles' energies from the gas were set against experiments, mostly for small molecules on silicon and metals, r²SCAN+rVV10 was off by 0.38 eV on average (70% of their mean size), and too low in 16. On the same structures the error was 0.30 eV (55%) in rev-vdW-DF2, 0.28 eV (51%) in RPBE.", "In 94 random steps of this kind, a second search with two to four times the tries found a path more than 0.1 eV lower, or one with no barrier, in 6, where barriers averaged 1.0 eV. Six slower ones hadn't ended, and neither search can find a mechanism that wasn't among its routes.", "On our structures, mostly of non-metals, VASP's single points repeated 133 of r²SCAN+rVV10's barriers to 0.008 eV on average (1% of their mean size), and 159 reaction energies to 0.012 eV (1%). A finer k-mesh moved such values by under 0.01 eV on average (under 1%), and by 0.17 eV at most.", "Energies are electronic ones, extrapolated to no smearing, with no zero-point, thermal or entropy terms and no spin–orbit coupling. They hold for this slab and coverage, and the slab's size wasn't varied for this case."], "reacting_bonds": {"site_and_mechanism": "the Si atom enters the Ge–Cl bond", "bonds_to_form": ["Si161–Ge11", "Si161–Cl159"], "bonds_to_break": ["Ge11–Cl159"]}, "outcome": "One saddle was found on the path.", "values": [{"quantity": "barrier", "definition": "The energy of the saddle less that of the path's start.", "eV": {"r²SCAN+rVV10": 0.19, "CCSD(T) on a cluster": 0.39, "HSE06-D3(BJ)": 0.2, "rev-vdW-DF2": 0.22, "RPBE": 0.64, "ωB97M-V": 0.38}, "agreement": "The slab's 4 methods with dispersion span 0.19 eV, or 100% of r²SCAN+rVV10's value.", "zero_point_term_to_add_eV": {"r²SCAN+rVV10": 0.01}}, {"quantity": "saddle's energy from the gas", "definition": "The energy of the saddle less that of the reactants apart. It's negative where the saddle lies below the gas's level.", "eV": {"r²SCAN+rVV10": -0.13, "CCSD(T) on a cluster": 0.08, "HSE06-D3(BJ)": -0.21, "rev-vdW-DF2": -0.07, "RPBE": 0.79, "ωB97M-V": 0.04}, "agreement": "The slab's 4 methods with dispersion disagree on the sign, and span 0.25 eV, or 192% of r²SCAN+rVV10's value. RPBE, without dispersion, has the opposite sign to r²SCAN+rVV10. CCSD(T) on a cluster has the opposite sign to r²SCAN+rVV10.", "zero_point_term_to_add_eV": {"r²SCAN+rVV10": 0.02}}, {"quantity": "reverse barrier", "definition": "The energy of the saddle less that of the path's end.", "eV": {"r²SCAN+rVV10": 1.92, "CCSD(T) on a cluster": 2.12, "HSE06-D3(BJ)": 1.9, "rev-vdW-DF2": 1.59, "RPBE": 1.43, "ωB97M-V": 1.95}, "agreement": "The slab's 4 methods with dispersion span 0.36 eV, or 19% of r²SCAN+rVV10's value.", "zero_point_term_to_add_eV": {"r²SCAN+rVV10": -0.05}}, {"quantity": "largest rise", "definition": "Each method's own largest rise from one state to a later one, between the reactants and the products, among the states that it calculated. In r²SCAN+rVV10 it's from the path's start to the saddle.", "eV": {"r²SCAN+rVV10": 0.19, "CCSD(T) on a cluster": 0.39, "HSE06-D3(BJ)": 0.2, "rev-vdW-DF2": 0.22, "RPBE": 0.79, "ωB97M-V": 0.38}, "agreement": "The slab's 4 methods with dispersion span 0.19 eV, or 100% of r²SCAN+rVV10's value.", "zero_point_term_to_add_eV": {"r²SCAN+rVV10": 0.01}}, {"quantity": "adsorption energy", "definition": "The energy of the path's start less that of the reactants apart. It's negative where the gas binds, before it reacts. Only places near the reacting sites were searched.", "eV": {"r²SCAN+rVV10": -0.32, "CCSD(T) on a cluster": -0.31, "HSE06-D3(BJ)": -0.41, "rev-vdW-DF2": -0.29, "RPBE": 0.15, "ωB97M-V": -0.34}, "agreement": "The slab's 4 methods with dispersion agree on the sign, and span 0.12 eV, or 38% of r²SCAN+rVV10's value. RPBE, without dispersion, has the opposite sign to r²SCAN+rVV10.", "zero_point_term_to_add_eV": {"r²SCAN+rVV10": 0.02}}, {"quantity": "reaction energy", "definition": "The energy of the path's end less that of the reactants apart. It's negative where the step releases energy. The product is the minimum in which this path ends, and may not be the lowest.", "eV": {"r²SCAN+rVV10": -2.05, "CCSD(T) on a cluster": -2.04, "HSE06-D3(BJ)": -2.11, "rev-vdW-DF2": -1.66, "RPBE": -0.64, "ωB97M-V": -1.92}, "agreement": "The slab's 4 methods with dispersion agree on the sign, and span 0.45 eV, or 22% of r²SCAN+rVV10's value. RPBE, without dispersion, has the same sign as r²SCAN+rVV10.", "zero_point_term_to_add_eV": {"r²SCAN+rVV10": 0.07}}], "rate_constants": {"about": "log₁₀ of rates in s⁻¹ over one saddle at one site, by harmonic transition-state theory. Each takes its method's energies, and r²SCAN+rVV10's quantum vibrations of the atoms that the zero-point terms cover, with those under 50 cm⁻¹ raised to that. The spread is that of the methods with dispersion. It isn't the whole error, since tunnelling, other paths, anharmonic motion and the other atoms' entropy are left out. None is given where a barrier is too low for the theory, or from a molecule that the method binds by under 3kT. They haven't been checked against measurements, and aren't rates of growth or etching.", "tables": [{"of": "From the gas over the saddle. It's for a free site and an ideal gas at 1 Torr, and holds while adsorbed molecules mostly desorb again. None is given where they would mostly fill the site.", "rates": [{"celsius": 400, "log10_per_second": {"r²SCAN+rVV10": 1.6, "CCSD(T) on a cluster": -0.1, "HSE06-D3(BJ)": 2.1, "rev-vdW-DF2": 1.1, "RPBE": -5.4, "ωB97M-V": 0.3}, "spread_in_decades": 2.2}, {"celsius": 600, "log10_per_second": {"r²SCAN+rVV10": 1.6, "CCSD(T) on a cluster": 0.3, "HSE06-D3(BJ)": 2.0, "rev-vdW-DF2": 1.2, "RPBE": -3.8, "ωB97M-V": 0.6}, "spread_in_decades": 1.7}, {"celsius": 800, "log10_per_second": {"r²SCAN+rVV10": 1.6, "CCSD(T) on a cluster": 0.6, "HSE06-D3(BJ)": 2.0, "rev-vdW-DF2": 1.3, "RPBE": -2.7, "ωB97M-V": 0.8}, "spread_in_decades": 1.4}, {"celsius": 1000, "log10_per_second": {"r²SCAN+rVV10": 1.6, "CCSD(T) on a cluster": 0.8, "HSE06-D3(BJ)": 1.9, "rev-vdW-DF2": 1.4, "RPBE": -2.0, "ωB97M-V": 1.0}, "spread_in_decades": 1.1}]}, {"of": "From the path's start over the saddle. The molecule can desorb instead, so this doesn't rank gases by how readily they react.", "rates": [{"celsius": 400, "log10_per_second": {"r²SCAN+rVV10": 10.3, "CCSD(T) on a cluster": 8.8, "HSE06-D3(BJ)": 10.2, "rev-vdW-DF2": 10.1, "RPBE": null, "ωB97M-V": 8.9}, "spread_in_decades": 1.5}, {"celsius": 600, "log10_per_second": {"r²SCAN+rVV10": 10.7, "CCSD(T) on a cluster": 9.5, "HSE06-D3(BJ)": 10.6, "rev-vdW-DF2": 10.5, "RPBE": null, "ωB97M-V": 9.6}, "spread_in_decades": 1.2}, {"celsius": 800, "log10_per_second": {"r²SCAN+rVV10": 10.9, "CCSD(T) on a cluster": 9.9, "HSE06-D3(BJ)": 10.8, "rev-vdW-DF2": 10.7, "RPBE": null, "ωB97M-V": 10.0}, "spread_in_decades": 1.0}, {"celsius": 1000, "log10_per_second": {"r²SCAN+rVV10": null, "CCSD(T) on a cluster": null, "HSE06-D3(BJ)": 10.9, "rev-vdW-DF2": null, "RPBE": null, "ωB97M-V": null}}]}, {"of": "Backwards from the path's end over the saddle.", "rates": [{"celsius": 400, "log10_per_second": {"r²SCAN+rVV10": -0.5, "CCSD(T) on a cluster": -2.0, "HSE06-D3(BJ)": -0.3, "rev-vdW-DF2": 2.0, "RPBE": 3.2, "ωB97M-V": -0.7}, "spread_in_decades": 4.0}, {"celsius": 600, "log10_per_second": {"r²SCAN+rVV10": 2.8, "CCSD(T) on a cluster": 1.6, "HSE06-D3(BJ)": 2.9, "rev-vdW-DF2": 4.7, "RPBE": 5.6, "ωB97M-V": 2.6}, "spread_in_decades": 3.1}, {"celsius": 800, "log10_per_second": {"r²SCAN+rVV10": 4.9, "CCSD(T) on a cluster": 3.9, "HSE06-D3(BJ)": 5.0, "rev-vdW-DF2": 6.4, "RPBE": 7.1, "ωB97M-V": 4.7}, "spread_in_decades": 2.5}, {"celsius": 1000, "log10_per_second": {"r²SCAN+rVV10": 6.3, "CCSD(T) on a cluster": 5.5, "HSE06-D3(BJ)": 6.4, "rev-vdW-DF2": 7.6, "RPBE": 8.2, "ωB97M-V": 6.1}, "spread_in_decades": 2.1}]}]}, "states": {"about": "All of these are r²SCAN+rVV10's, unless a key names another method. An atom's number is its place in the cell, and a bonded neighbour is any atom within about 1.3 times the sum of the covalent radii, which at a saddle can be a mere contact. Energies count from the surface before the step, with any arriving gas far away. An imaginary wavenumber is from DFT's curvature along a direction that the optimiser's model gave, so its size is a lower limit. Bader's charges are left out where their basins were doubtful, and on a slab with covalent bonds between like atoms, where their signs can mislead. Löwdin's are on another scale, and are too positive by the electrons that their orbitals miss, as their mean shows. A slab's gap and edges are those of the whole thin slab at its k-points, surface states and underside included, so they aren't the material's own. Those points omit Γ, so they can overstate even the slab's gap, and serve only to compare states. Where a molecule has no bound empty level, its LUMO is a state of its box. The dipole is the whole cell's, and is positive where its positive end is on top.", "in_order": [{"state": "the surface before the step", "is": "a minimum", "lengths_Å": {"Ge11–Cl159": 2.16}, "bonded_neighbours_Å": {"Ge11": "Cl159 2.16, Si23 2.40, Si27 2.40, Ge12 2.50", "Cl159": "Ge11 2.16"}, "loewdin_charges_e": {"Ge11": 0.28, "Cl159": -0.21, "mean of all atoms": 0.04}, "gap_eV": {"r²SCAN+rVV10": 1.85, "HSE06-D3(BJ)": 2.32}, "band_edges_from_the_vacuum_eV": {"r²SCAN+rVV10": {"highest_filled": -6.45, "lowest_empty": -4.6}, "HSE06-D3(BJ)": {"highest_filled": -6.78, "lowest_empty": -4.47}}, "dipole_e_Å": -1.29}, {"state": "the arriving gas", "is": "a molecule of SiCl₂", "bonded_neighbours_Å": {"Si161": "Cl162 2.08, Cl163 2.08"}, "loewdin_charges_e": {"Si161": 0.6, "mean of all atoms": 0.06}, "homo_lumo_gap_eV": {"r²SCAN+rVV10": 3.3, "HSE06-D3(BJ)": 4.12}}, {"state": "the path's start", "is": "a minimum", "energy_eV": -0.32, "lengths_Å": {"Si161–Ge11": 4.51, "Si161–Cl159": 2.99, "Ge11–Cl159": 2.18}, "bonded_neighbours_Å": {"Ge11": "Cl159 2.18, Si23 2.39, Si27 2.39, Ge12 2.50", "Cl159": "Ge11 2.18", "Si161": "Cl162 2.09, Cl163 2.10"}, "loewdin_charges_e": {"Ge11": 0.26, "Cl159": -0.17, "Si161": 0.53, "mean of all atoms": 0.04}, "gap_eV": {"r²SCAN+rVV10": 1.64, "HSE06-D3(BJ)": 2.24}, "dipole_e_Å": -1.61}, {"state": "the saddle", "is": "a saddle", "energy_eV": -0.13, "lengths_Å": {"Si161–Ge11": 2.9, "Si161–Cl159": 2.5, "Ge11–Cl159": 2.32}, "angles_deg": {"Cl159–Ge11–Si161": 56, "Ge11–Cl159–Si161": 74}, "imaginary_wavenumber_per_cm": 93, "bonded_neighbours_Å": {"Ge11": "Cl159 2.32, Si27 2.40, Si23 2.42, Ge12 2.54", "Cl159": "Ge11 2.32, Si161 2.50", "Si161": "Cl163 2.08, Cl162 2.08, Cl159 2.50"}, "loewdin_charges_e": {"Ge11": 0.19, "Cl159": -0.16, "Si161": 0.57, "mean of all atoms": 0.04}, "gap_eV": {"r²SCAN+rVV10": 1.54, "HSE06-D3(BJ)": 2.01}, "dipole_e_Å": -1.42}, {"state": "the path's end", "is": "a minimum", "energy_eV": -2.05, "lengths_Å": {"Si161–Ge11": 2.39, "Si161–Cl159": 2.04, "Ge11–Cl159": 3.5}, "bonded_neighbours_Å": {"Ge11": "Si161 2.39, Si27 2.40, Si23 2.41, Ge12 2.51", "Cl159": "Si161 2.04", "Si161": "Cl163 2.03, Cl162 2.03, Cl159 2.04, Ge11 2.39"}, "loewdin_charges_e": {"Ge11": -0.11, "Cl159": -0.2, "Si161": 0.95, "mean of all atoms": 0.04}, "gap_eV": {"r²SCAN+rVV10": 1.86, "HSE06-D3(BJ)": 2.32}, "dipole_e_Å": -1.17}]}, "structures": {"about": "Positions in Å of the reacting groups and the atoms that hold them, with the vacuum along +z. The slab is periodic in its plane, so two bonded atoms may be printed a cell apart. The minima and saddles are r²SCAN+rVV10's.", "the path's start": "Ge11 8.37 7.69 14.97; Ge12 10.87 7.68 14.99; Si23 7.77 5.72 13.75; Si27 7.77 9.66 13.76; Cl159 7.54 7.65 16.99; Si161 8.98 9.01 19.23; Cl162 9.31 7.15 20.13; Cl163 7.07 9.48 19.97", "the saddle": "Ge11 8.38 7.72 15.04; Ge12 10.93 7.67 14.98; Si23 7.79 5.75 13.76; Si27 7.77 9.66 13.78; Cl159 6.73 7.39 16.65; Si161 8.71 8.30 17.87; Cl162 9.23 6.49 18.73; Cl163 7.69 9.25 19.41", "the path's end": "Ge11 8.37 7.70 15.12; Ge12 10.87 7.70 14.99; Si23 7.79 5.74 13.85; Si27 7.77 9.63 13.82; Cl159 5.99 5.98 17.02; Si161 7.50 7.33 17.32; Cl162 8.92 6.49 18.50; Cl163 6.70 8.91 18.30"}, "run_times": ["relaxations with the learned potential PET-MAD and D3(BJ) (160 atoms): 29 s on 8 vCPUs (AMD EPYC).", "search for the step's paths with the learned potential PET-MAD and D3(BJ) (163 atoms): 1,144 s on 16 vCPUs (AMD EPYC).", "r²SCAN+rVV10 relaxation in our DFT code, with the learned potential PET-MAD choosing the steps, 2 runs (160 to 163 atoms): 53 to 95 s each on 16 vCPUs (AMD EPYC).", "r²SCAN+rVV10 single point in our DFT code, with a search for lower electronic states, 5 runs (160 to 163 atoms): 158 to 265 s each on 16 vCPUs (AMD EPYC).", "r²SCAN+rVV10 relaxation of a molecule in our DFT code, with the learned potential PET-MAD choosing the steps (3 atoms): 15 s on 8 vCPUs (AMD EPYC).", "r²SCAN+rVV10 single point of a molecule in our DFT code, with a search for lower electronic states (3 atoms): 24 s on 8 vCPUs (AMD EPYC).", "r²SCAN+rVV10 search for saddles and their ends in our DFT code, with the learned potential PET-MAD choosing the steps (163 atoms): 581 s on 16 vCPUs (AMD EPYC).", "rev-vdW-DF2 single point of a molecule in our DFT code, with a search for lower electronic states (3 atoms): 11 s on 8 vCPUs (AMD EPYC).", "RPBE single point of a molecule in our DFT code, with a search for lower electronic states (3 atoms): 6 s on 8 vCPUs (AMD EPYC).", "HSE06-D3(BJ) single point of a molecule in our DFT code, with a search for lower electronic states (3 atoms): 16 s on 8 vCPUs (AMD EPYC).", "ωB97M-V single point of a molecule in our DFT code, with a search for lower electronic states (3 atoms): 31 s on 8 vCPUs (AMD EPYC).", "rev-vdW-DF2 single point in our DFT code, with a search for lower electronic states (160 atoms): 111 s on 16 vCPUs (AMD EPYC).", "RPBE single point in our DFT code, with a search for lower electronic states (160 atoms): 87 s on 16 vCPUs (AMD EPYC).", "HSE06-D3(BJ) single point in our DFT code, with a search for lower electronic states (160 atoms): 21 s on one H200.", "ωB97M-V single point in our DFT code, with a search for lower electronic states (160 atoms): 74 s on one H200.", "rev-vdW-DF2 single points on 3 structures in our DFT code, with a search for lower electronic states (163 atoms): 432 s on 16 vCPUs (AMD EPYC).", "RPBE single points on 3 structures in our DFT code, with a search for lower electronic states (163 atoms): 281 s on 16 vCPUs (Intel Xeon).", "HSE06-D3(BJ) single points on 3 structures in our DFT code, with a search for lower electronic states (163 atoms): 75 s on one H200.", "ωB97M-V single points on 3 structures in our DFT code, with a search for lower electronic states (163 atoms): 220 s on one H200.", "r²SCAN+rVV10 force constants by finite differences in our DFT code, 4 runs (160 to 163 atoms): 524 to 1,055 s each on 16 vCPUs (AMD EPYC, Intel Xeon).", "r²SCAN+rVV10 force constants by finite differences in our DFT code (3 atoms): 42 s on 8 vCPUs (AMD EPYC).", "single points of a molecule or a capped cluster in HSE06-D3(BJ), ωB97M-V, r²SCAN+rVV10, in a triple-zeta basis, in our DFT code, 5 runs (3 to 17 atoms): 6 to 42 s each on 8 vCPUs (AMD EPYC).", "CCSD(T) of a molecule or a capped cluster in a triple-zeta basis, with MP2 in a quadruple-zeta one, in our DFT code (14 atoms): 53 s on 16 vCPUs (Intel Xeon).", "CCSD(T) of a molecule or a capped cluster in a triple-zeta basis, with MP2 in a quadruple-zeta one, in our DFT code (3 atoms): 19 s on 8 vCPUs (Intel Xeon).", "CCSD(T) of a molecule or a capped cluster in a triple-zeta basis, with MP2 in a quadruple-zeta one, in our DFT code, 3 runs (17 atoms): 60 to 82 s each on 32 vCPUs (AMD EPYC)."]}